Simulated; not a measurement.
{"formula": "La2Ru2Cu", "space_group": "C2/c", "property": "plasma frequency and Fermi velocity", "method": {"name": "r²SCAN", "program": "The DFT code and BoltzTraP2 26.3.1", "known_error": "In our tests on 28 metals, its plasma frequencies missed the measured ones by 13% in the median and were mostly too high, most of all in the magnets Fe and FeSn, at 1.7 and 2.6 times the measured."}, "notes": ["BoltzTraP2 interpolated the bands from 277 irreducible k-points. The sums over the Fermi surface are at 300 K, without spin–orbit coupling. The plasma frequency is Drude's, unscreened. All electrons are taken to have one mean free path λ, which isn't calculated. Correlations that make electrons heavier are left out."], "values": {"plasma_frequency_eV": 2.28, "rms_fermi_velocity_1e5_m_per_s": 2.65, "resistivity_times_mean_free_path_1e-16_ohm_m2": 28.1, "lowest_plasma_frequency_eV": 1.46, "highest_plasma_frequency_eV": 2.92, "resistivity_times_mean_free_path_along_best_axis_1e-16_ohm_m2": 18.2, "resistivity_times_mean_free_path_along_worst_axis_1e-16_ohm_m2": 50.9}, "structure": {"cell": {"a": 9.361, "b": 5.508, "c": 8.504, "beta": 104.66}, "sites": [["La", "8f", 0.1417, 0.1687, 0.1421], ["Ru", "8f", 0.1412, 0.3825, 0.5149], ["Cu", "4e", 0, 0.6348, 0.25]], "relaxed_in": "r²SCAN", "starting_structure": "a calculated one from the Alexandria database"}, "ground_state": {"method": "r²SCAN", "program": "dft", "energy_above_hull_meV_per_atom": 77, "magnetic_order": "none"}, "notes_on_the_results": {"notes": ["The plasma frequency is 2.92 eV along a, 2.21 along b and 1.46 normal to the ab plane, with a root mean square of 2.28. On their own k-mesh, these sums have 0.60 states per eV and atom at the Fermi level.", "The resistivity times λ is 18.2 × 10⁻¹⁶ Ω m² at 2° from a, 31.0 along b and 50.9 at 2° from the normal to the ab plane, with a harmonic mean of 28.1."]}, "run_times": {"this_property": ["r²SCAN single point with band energies, 3 runs (10 atoms, 196 k-points): from 16 s (bands at 115 k-points) to 31 s (bands at 320 k-points) on 16 vCPUs (Intel Xeon), summing to 68 s.", "BoltzTraP2, band interpolation and Boltzmann transport, 2 runs (10 atoms, 7 bands): 4 s (115 irreducible k-points) and 5 s (277 irreducible k-points) on 4 vCPUs (AMD EPYC).", "Together these used 19 vCPU-minutes."]}}